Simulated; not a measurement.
{"material": "amorphous Al₆₇Si₃₃ oxide", "family": "silicate, aluminate and oxynitride glasses", "design": {"Al": 67, "Mg": 0, "Sr": 0, "La": 0, "Y": 0, "Sc": 0, "Ta": 0, "Ti": 0, "nitrogen": 0}, "nominal_atomic_percent": {"Al": 25.14, "Si": 12.38, "O": 62.48}, "method": "A learned potential (a NEP fitted to r²SCAN) cooled 16 melts of about 398 atoms from 3530 K at 7 K/ps in LAMMPS. Anions were kept from pairing in the melts, and any percentage of N in the name is of the anions. The densities and neighbours are the potential's, at 300 K, over the 16 that stayed amorphous. The mean coordination counts the anions around a cation, which lie within 2.4 Å of Al and 2.1 Å of Si. The neighbours are counted in the same way. The rest are means over small cells, which the potential quenched faster. r²SCAN in the DFT code relaxed the atoms without spin, in a cell whose volume the potential had set, and HSE06 was run on the result. A gap lies between a cell's highest filled and lowest empty levels at Γ, so tail and defect states count. The formation energy is from the elements' crystals and O₂ and N₂ molecules, with no correction. The quench is many orders of magnitude faster than any real melt's, and the glass has no hydrogen or pores, so a deposited film may be denser or lighter. This composition may crystallise or unmix when it is really melted.", "check_against_measurements": {"summary": "This method's density was compared with 56 measurements on bulk silicate, aluminate and oxynitride glasses, of which 23 were new after the potential's last refit. It was 4% low on average and 11% low at worst, in the only glass with Ta, and a change between two glasses was off by 3.7% (root mean square). Only one glass had Ti, and every one with nitrogen also had Mg, Sr, Sc, Y or La. The number density is the same quantity over the known mean mass, so it has the same errors. No deposited film was compared, and nor was any gap, formation energy or coordination number.", "properties": {"density": {"bar": "met", "least_change_taken_as_resolved": "8%"}, "number density": {"bar": "met", "least_change_taken_as_resolved": "8%"}}}, "density_g_per_cm3": {"mean": 2.64, "standard_error": 0.009}, "atoms_per_nm3": {"mean": 78.494, "standard_error": 0.263}, "mean_coordination": {"mean": 4.272, "standard_error": 0.009}, "formation_energy_ev_per_atom": {"mean": -3.039, "standard_error": 0.004}, "r2scan_gap_ev": {"mean": 4.535, "standard_error": 0.104}, "hse06_gap_ev": {"mean": 5.64, "standard_error": 0.102}, "each_glass_density_g_per_cm3": [2.58, 2.692, 2.674, 2.619, 2.625, 2.593, 2.614, 2.692, 2.607, 2.642, 2.688, 2.664, 2.664, 2.642, 2.63, 2.62], "neighbours": {"Al": {"O": {"number": 4.402, "distance_angstrom": 1.821}}, "Si": {"O": {"number": 4.008, "distance_angstrom": 1.632}}}, "small_cells": {"asked": 6, "relaxed": 6, "with_hse06": 6, "whose_relaxation_ended_early": 0, "with_crystalline_order": 0}, "run_times": ["a learned potential's quench at 7 K/ps in LAMMPS, 4 melts to a run, 4 runs (397 to 400 atoms): 4,119 to 4,486 s each on 4 vCPUs (AMD EPYC).", "a learned potential's quench of 6 small cells in LAMMPS (80 atoms): 161 s on 4 vCPUs (Intel Xeon).", "r²SCAN relaxation, 6 runs (80 atoms): 19 to 34 s each on 16 vCPUs (AMD EPYC, Intel Xeon).", "r²SCAN single point, 6 runs (80 atoms): 5 to 8 s each on 16 vCPUs (AMD EPYC, Intel Xeon).", "HSE06 single point, 6 runs (80 atoms): 10 to 19 s each on 16 vCPUs (AMD EPYC, Intel Xeon)."]}